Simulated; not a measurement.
{"formula": "NiPd3Pt12", "space_group": "P4/mmm", "property": "band gap", "method": {"name": "HSE06, without phonons or spin–orbit coupling", "program": "dft", "known_error": "In our tests HSE06 closed several narrow gaps, of up to 0.3 eV, and an optical one of 0.75 eV. A zero can also be false where the real crystal has a lower symmetry."}, "notes": ["The remaining notes are on the crystal's structure and ground state.", "r²SCAN can give a metal moments that are too large, or that the real one lacks, and can choose the wrong order."], "values": {"band_gap_eV": 0.0}, "structure": {"cell": {"a": 3.91, "c": 15.65}, "sites": [["Ni", "1a", 0, 0, 0], ["Pd", "1b", 0, 0, 0.5], ["Pd", "2g", 0, 0, 0.2467], ["Pt", "1c", 0.5, 0.5, 0], ["Pt", "1d", 0.5, 0.5, 0.5], ["Pt", "2h", 0.5, 0.5, 0.2468], ["Pt", "4i", 0, 0.5, 0.1192], ["Pt", "4i", 0, 0.5, 0.3738]], "relaxed_in": "r²SCAN", "starting_structure": "a calculated one from the Alexandria database"}, "ground_state": {"method": "r²SCAN", "program": "dft", "energy_above_hull_meV_per_atom": 1, "band_gap_eV": 0.0, "band_gap_with_spin_orbit_eV": 0.0, "magnetic_order": "ferromagnetic"}, "notes_on_the_results": {"notes": ["Neither spin has a gap at the Fermi level in HSE06."]}, "run_times": {"this_property": ["HSE06 single point with band energies (16 atoms, 98 k-points, bands at 15 k-points, spin-polarised): 29 min on 32 vCPUs (Intel Xeon).", "HSE06 single point (16 atoms, 98 k-points, spin-polarised): 27 min on 16 vCPUs (Intel Xeon).", "Together these used 23 vCPU-hours."]}}